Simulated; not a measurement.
{"formula": "BaCaZnP2", "space_group": "Cmc2_1", "property": "point defect", "of": {"defect": "O on P's site", "site": ["P", "4a", 0, 0.446, 0.5078]}, "method": {"name": "r²SCAN+rVV10 supercell at one k-point, searched from several starting structures in PBEsol, corrected for its size, and set against HSE06's band edges", "program": "VASP 6.6.1, with our DFT code for the band edges and the permittivity, and pydefect 0.10.1 for the correction"}, "notes": ["Charges from +1 to −1 were calculated, in a supercell of 50 atoms whose images lie 10.9 Å apart. There, at one mean-value k-point, away from Γ, VASP relaxed twelve defect structures with PBEsol, and then, with r²SCAN+rVV10, the best at each charge that the defect held. A relaxation stops, often at its first step in the second functional, once it is predicted to gain under 4 meV more in the first or 8 meV in the second, and that gain is counted. One that runs out of steps may have up to 50 meV left. The size correction (after Kumagai and Oba) uses a static permittivity of 15.6 to 18.4 by axis. Of two sites it is on the one that is lowest at a charge of +1, by 0.60 eV in PBEsol. Its other charges were started only there, and on another site its levels may differ.", "O₂ is taken as no richer than at 1000 K and 1 bar, and all else is at 0 K.", "Only the nearest neighbours are listed, so longer bonds may be left out."], "caution": "The crystal's structure or ground state is in some doubt; see the notes after the results.", "structure": {"cell": {"a": 4.205, "b": 16.826, "c": 6.932}, "sites": [["Ba", "4a", 0, 0.2021, 0], ["Ca", "4a", 0, 0.0251, 0.2988], ["Zn", "4a", 0, 0.4114, 0.1404], ["P", "4a", 0, 0.1563, 0.5543], ["P", "4a", 0, 0.446, 0.5078]], "relaxed_in": "r²SCAN+rVV10", "starting_structure": "a calculated one from the Open Quantum Materials Database"}, "values": {"host_band_gap_eV": 1.19, "stable_charges": [1, 0], "transition_levels": [{"charges": "+1/0", "above_valence_band_eV": 1.18, "below_conduction_band_eV": 0.02, "kind": "shallow donor"}], "formation_energy_with_fermi_level_at_valence_band_top_eV": {"+1": 0.98, "0": 2.16, "-1": 4.06}, "formation_energy_with_fermi_level_in_mid_gap_eV": 1.58, "growth_for_these_energies": {"favours_the_defect": "most", "chemical_potentials_from_elements_at_0_K_eV": {"O": -4.86, "P": -1.29}, "in_equilibrium_with": ["solid Ba₂ZnP₂ (structure by analogy)", "solid BaZn₁₃ from the Materials Project", "solid CaO from the Materials Project", "solid BaZn₂P₂ (structure by analogy)"]}}, "ground_state": {"method": "r²SCAN+rVV10", "program": "our DFT code", "energy_above_hull_meV_per_atom": 0, "magnetic_order": "none"}, "notes_on_the_results": {"notes": ["Aligned by the mean electrostatic potential, HSE06's valence-band top lies 0.23 eV below r²SCAN+rVV10's, and its conduction-band bottom 0.15 eV above r²SCAN+rVV10's, whose gap is 0.82 eV with the supercell's settings. Unless it is said below, a deep level stays put while those edges move, so its depth changes by that edge's shift.", "The level (+1/0) is shallow: no deeper state of its electron was found by a search that began in PBEsol, and a hydrogen-like model with a calculated band mass of 0.34 free-electron masses binds it by roughly 0.016 eV. No negative state was found to be stable in the gap (though the crossing (+1/−1) lies only 0.34 eV inside the conduction band).", "At a charge of +1, it has 1 Zn at 2.10 Å and 4 Ca at 2.39 to 2.71 Å, where P had 2 Zn at 2.57 to 2.61 Å, 4 Ca at 2.88 to 2.95 Å and 2 Ba at 3.26 Å (of which 2 Ba are now 3.78 to 3.85 Å away and 1 Zn is now 3.62 Å away), and lies 0.6 Å off the site.", "At a charge of −1 it or the atoms near it can rearrange, but the best such structure that was found misses being stable by 0.71 eV where it comes nearest: it has 2 Ca at 2.37 to 2.44 Å and 3 Ba at 2.61 to 3.07 Å, where P had 2 Zn at 2.57 to 2.61 Å, 4 Ca at 2.88 to 2.95 Å and 2 Ba at 3.26 Å (of which 2 Ca are now 4.37 to 4.52 Å away and 2 Zn are now 3.78 to 4.35 Å away), and lies 1.9 Å off the site.", "At a charge of −1 the extra electrons spread widely from each of the search's usual starting structures that settled in PBEsol, whose conduction band lies too low. So four distorted starting structures were relaxed again at a k-point where that band lies 0.26 eV higher. The lowest structure that kept those electrons localised was relaxed in r²SCAN+rVV10 at the usual k-point, and kept them there too.", "The remaining notes are on the crystal's structure and ground state.", "At its size, the gap in r²SCAN+rVV10 is typically 20 to 40% too narrow, by our tests, and can be under half the real one."], "on_the_method": {"known_error": "Twenty donors' levels were 0.15 eV from measured ones on average, but the seven deeper than 0.1 eV were 0.4 off and the worst 1.4; formation energies were 0.5 eV off for Schottky and Frenkel pairs, nearly all in halides, and a like calculation of neutral oxygen vacancies was 0.8 eV off."}}, "run_times": {"this_property": ["Our DFT code, r²SCAN single point, 2 runs (10 atoms): 11 s (48 k-points) and 21 s (162 k-points) on 4 vCPUs (AMD EPYC).", "Our DFT code, r²SCAN single point with band energies (10 atoms, 135 k-points, bands at 99 k-points): 15 s on 16 vCPUs (AMD EPYC).", "Our DFT code, r²SCAN single point with band energies (10 atoms, 135 k-points, bands at 8 k-points): 18 s on 4 vCPUs (AMD EPYC).", "Our DFT code, HSE06 single point (10 atoms, 80 k-points): 99 s on 16 vCPUs (AMD EPYC).", "Our DFT code, r²SCAN single point with band energies (10 atoms, 135 k-points, bands at 4 k-points): 17 s on 4 vCPUs (AMD EPYC).", "Our DFT code, r²SCAN DFPT Γ-point phonons, permittivity and Born charges with their ground state (10 atoms, 135 k-points, further k-points of its own for the field's response): 72 s on 16 vCPUs (AMD EPYC).", "pydefect, finite-size charge corrections, 12 runs: 1 to 3 s each on 4 vCPUs, summing to 25 s.", "Its runs, timed or not, include those on the perfect crystal, and any on an element, but not those behind its hull of competing phases."]}}